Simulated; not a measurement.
{"title": "On MgCl₂(10-14), one Mg atom takes 1 acnac in exchange for the surface's halide", "sort": "ligand exchange", "process": "A model of a step in thermal atomic layer etching. Materials and reagents are varied systematically, so this pair needn't be a known or workable etch.", "surface": "MgCl₂(10-14). The reacting atom is one of the top Mg atoms, chosen for its low coordination. It starts with 5 Cl as neighbours, of which no Cl is terminal.", "notation": "Each energy is that of its equation's right side less the left, so it's negative where energy is released. What isn't in square brackets is a gas. acnac is 4-iminopent-2-en-2-olate.", "series": [{"series": "On chlorides, heavier halides and chlorinated surfaces, a metal atom takes 1 acnac in exchange for the surface's halide", "what_changes": "the surface", "here": "MgCl₂(10-14)"}, {"series": "On the (10-14) face of a dichloride of the CdCl₂ type, a metal atom takes 1 acnac in exchange for the surface's halide", "what_changes": "the compound", "here": "MgCl₂"}, {"series": "On MgCl₂(10-14), one Mg atom takes 1 of an anionic ligand in exchange for the surface's halide", "what_changes": "the ligand", "here": "acnac"}, {"series": "On MgCl₂(10-14), one Mg atom takes one acnac after another", "what_changes": "their number", "here": 1}], "method": {"slab": "The slab was cut from the crystal, at r²SCAN+rVV10's lattice, as a stoichiometric and nonpolar one whose ending the learned potential PET-MAD chose. Both its sides were relaxed in r²SCAN+rVV10 before its lowest atoms were held. For this record DFT relaxed all but the 18 held atoms of the slab's 72 (Mg₂₄Cl₄₈), in a periodic cell of 13.03 by 13.03 Å at 113° (1.56 nm²) that is 27.5 Å high.", "dft": "Plane-wave PAW DFT in our DFT code, with a cutoff of 570 eV (around which the plane waves fade out), the Γ point alone, Gaussian smearing of 0.02 eV and a dipole correction. Each gas is one molecule in a box, at the same cutoff. Structures were converged on r²SCAN+rVV10's own forces, to 0.03 eV/Å unless a doubt says otherwise, by our optimiser, in which a learned potential only chooses the next point. Each energy is then a single point with a search for lower electronic states, magnetic ones included. The values in HSE06-D3(BJ), rev-vdW-DF2, RPBE and ωB97M-V are such single points on r²SCAN+rVV10's structures, and not those methods' own minima or saddles. RPBE has no dispersion term, so can put a state that dispersion binds, as it does a large adsorbed molecule, far too high.", "search": "Each changed surface was searched with the potential PET-MAD-S 1.6, learned from r²SCAN without spin, with D3(BJ) added, in 144 to 480 relaxations from random starts, short hot dynamics, ligands placed anew and hops of anions. Only forms in which every ligand is whole and bonded to the reacting atom, and no other metal atom has moved by over 1.6 Å, were counted. Those counts include a deeper search, from new starts and with more moves of anions, for the surface without its Mg atom and 2 Cl. The vacancy was also searched without the limit on moves, which gained 0.1 eV at most. Molecules' shapes and spins were searched with the learned potential OrbMol-v2. DFT relaxed the lowest one or few of each, and its own lowest is given. A lower form may exist.", "crystal": "The bulk crystal is MgCl₂ in the space group R-3m, relaxed in r²SCAN+rVV10, with a 7×7×7 mesh of k-points."}, "known_errors": ["This sort missed our check against the temperatures at which chlorosilanes and TiCl₄ begin to etch fluoride powders, which tests only an order. Over 17 cases, the energy of an atom's whole removal from one flat face in r²SCAN+rVV10 put 28 of 38 like pairs (74%) in the measured order, where the mark was 75% and chance gives 50%. Those cases rest on seven slabs, and no other ligand or sort of surface was tested.", "A search with twice the effort and another seed led DFT to a form of one of the changed surfaces over 0.1 eV lower in 11 of 46 repeated cases (by up to 1.33 eV). Those repeats were made without any deeper search. On halides, slabs with 1.5 to 2.1 times the atoms changed 12 cases' energies by 0.076 eV on average (2.1% of their mean size), and by at most 0.22. VASP, on the same structures and where it found the same total moments, changed 26 cases' energies by 0.035 eV on average (1.3% of their mean size), and by at most 0.18. A finer k-mesh changed 24 cases' energies by 0.007 eV on average (0.2% of their mean size), and by at most 0.08.", "With two or more ligands on the atom, one search alone can miss a far lower form. ", "Molecules and crystals passed our check of the changes between like cases, against measured or tabulated enthalpies, which include the vibrations that these energies lack. r²SCAN+rVV10's mean errors, with their shares of the enthalpies' mean size, were 0.17 eV (5%) for 19 sublimations of halides, 0.10 eV (9%) for 13 gaseous dimers and adducts, 0.31 eV (33%) for 9 gas reactions that each exchange two to four F for Cl (half of it from InF₃ alone) and 0.33 eV (35%) for 4 reactions that form gaseous acetylacetonates. In the first two groups its values mostly lie above the enthalpies. On r²SCAN+rVV10's structures the four shares were 4, 8, 50 and 52% in HSE06-D3(BJ); 11, 10, 39 and 46% in rev-vdW-DF2; 43, 42, 41 and 53% in RPBE; 4, 5, 35 and 24% in ωB97M-V.", "Energies are electronic ones, extrapolated to no smearing, with no zero-point, thermal or entropy terms and no spin–orbit coupling. They hold for this slab and coverage, and the slab's size wasn't varied for this case.", "These are differences between minima. No barrier was calculated, nor any decomposition of the ligands, and each gas is the one written molecule, though some would condense or form larger ones."], "values": [{"quantity": "energy to take up the last ligand from its acid", "definition": "[the starting surface] + Hacnac → [the surface with 1 acnac on its Mg atom and 1 Cl fewer] + HCl", "eV": {"r²SCAN+rVV10": 0.09, "HSE06-D3(BJ)": 0.11, "rev-vdW-DF2": 0.1, "RPBE": 0.56, "ωB97M-V": -0.02}, "agreement": "The 4 methods with dispersion lie on both sides of zero, and span 0.13 eV. RPBE, without dispersion, has the same sign as r²SCAN+rVV10."}, {"quantity": "energy for the atom to leave with its ligands", "definition": "[the surface with 1 acnac on its Mg atom and 1 Cl fewer] → [the surface without its Mg atom and 2 Cl] + MgCl(acnac)", "eV": {"r²SCAN+rVV10": 2.83, "HSE06-D3(BJ)": 2.93, "rev-vdW-DF2": 2.55, "RPBE": 1.12, "ωB97M-V": 2.95}, "agreement": "The 4 methods with dispersion agree on the sign, and span 0.40 eV, or 14% of r²SCAN+rVV10's value. RPBE, without dispersion, has the same sign as r²SCAN+rVV10."}, {"quantity": "energy for the atom to leave as its plain halide", "definition": "[the starting surface] → [the surface without its Mg atom and 2 Cl] + MgCl₂", "eV": {"r²SCAN+rVV10": 3.39, "HSE06-D3(BJ)": 3.48, "rev-vdW-DF2": 3.07, "RPBE": 1.98, "ωB97M-V": 3.39}, "agreement": "The 4 methods with dispersion agree on the sign, and span 0.41 eV, or 12% of r²SCAN+rVV10's value. RPBE, without dispersion, has the same sign as r²SCAN+rVV10."}, {"quantity": "energy of the whole removal from this site", "definition": "[the starting surface] + Hacnac → [the surface without its Mg atom and 2 Cl] + MgCl(acnac) + HCl", "eV": {"r²SCAN+rVV10": 2.92, "HSE06-D3(BJ)": 3.04, "rev-vdW-DF2": 2.65, "RPBE": 1.68, "ωB97M-V": 2.93}, "agreement": "The 4 methods with dispersion agree on the sign, and span 0.39 eV, or 13% of r²SCAN+rVV10's value. RPBE, without dispersion, has the same sign as r²SCAN+rVV10."}, {"quantity": "energy of the whole removal from the bulk crystal", "definition": "[one Mg atom's share of the bulk crystal] + Hacnac → MgCl(acnac) + HCl", "eV": {"r²SCAN+rVV10": 2.24, "HSE06-D3(BJ)": 2.34, "rev-vdW-DF2": 2.0, "RPBE": 1.22, "ωB97M-V": 2.24}, "agreement": "The 4 methods with dispersion agree on the sign, and span 0.34 eV, or 15% of r²SCAN+rVV10's value. RPBE, without dispersion, has the same sign as r²SCAN+rVV10."}], "states": {"about": "All of these are r²SCAN+rVV10's, unless a key names another method. An atom's number is its place in the cell, and a bonded neighbour is any atom within about 1.3 times the sum of the covalent radii. A slab's gap and edges are those of the whole thin slab at its k-points, surface states and underside included, so they aren't the material's own. Where a molecule has no bound empty level, its LUMO is a state of its box. The dipole is the whole cell's, and is positive where its positive end is on top. Numbers differ from state to state. Positions are those of the reacting atom, its ligands and their bonded neighbours, or of the atoms around a vacancy, with the vacuum along +z.", "each": [{"state": "the starting surface", "formula": "Mg₂₄Cl₄₈", "bonded_neighbours_Å": {"Mg24": "Cl66 2.39, Cl61 2.39, Cl48 2.44, Cl58 2.56, Cl59 2.56"}, "bonds_that_tie_it_to_the_surface_Å": {"Mg24": [2.39, 2.39, 2.44, 2.56, 2.56]}, "bader_charges_e": {"Mg24": 1.74}, "gap_eV": {"r²SCAN+rVV10": 6.11, "HSE06-D3(BJ)": 6.69}, "band_edges_from_the_vacuum_eV": {"r²SCAN+rVV10": {"highest_filled": -7.84, "lowest_empty": -1.73}, "HSE06-D3(BJ)": {"highest_filled": -8.43, "lowest_empty": -1.74}}, "dipole_e_Å": 0.01, "positions_Å": "Mg24 9.83 1.74 13.87; Cl48 9.98 1.96 11.45; Cl58 9.31 4.24 13.98; Cl59 12.34 2.24 13.98; Cl61 10.53 -0.49 14.39; Cl66 7.51 1.51 14.39"}, {"state": "the surface with 1 acnac on its Mg atom and 1 Cl fewer", "formula": "Mg₂₄C₅H₈NOCl₄₇", "other_starts_relaxed_by_dft_lie_higher_by_eV": [0.0, 0.09, 0.09], "bonded_neighbours_Å": {"Mg24": "O72 2.03, Cl61 2.42, Cl48 2.44, Cl58 2.49, Cl59 2.61"}, "bonds_that_tie_it_to_the_surface_Å": {"Mg24": [2.42, 2.44, 2.49, 2.61]}, "ligands'_bonds_to_metal_atoms_Å": ["acnac: O72–Mg23 2.10, O72–Mg24 2.03, N78–Mg23 2.05"], "rise_from_its_starting_place_Å": 0.1, "bader_charges_e": {"Mg24": 1.75, "O72": -1.4, "N78": -1.35, "sum over the ligands": -0.87}, "gap_eV": {"r²SCAN+rVV10": 3.81, "HSE06-D3(BJ)": 4.65}, "band_edges_from_the_vacuum_eV": {"r²SCAN+rVV10": {"highest_filled": -5.67, "lowest_empty": -1.85}, "HSE06-D3(BJ)": {"highest_filled": -6.13, "lowest_empty": -1.48}}, "dipole_e_Å": 0.67, "positions_Å": "Mg23 7.07 3.91 14.33; Mg24 9.84 1.93 13.97; Cl48 9.97 1.99 11.54; Cl58 9.58 4.41 13.97; Cl59 12.42 2.30 13.99; Cl61 10.55 -0.34 14.41; O72 7.97 2.06 14.75; C73 7.48 1.39 15.78; C74 7.55 -0.10 15.72; C75 6.97 1.99 16.91; C76 6.95 3.38 17.23; C77 6.65 3.72 18.66; N78 7.18 4.30 16.34; H79 6.71 -0.55 16.25; H80 7.55 -0.44 14.69; H81 8.47 -0.45 16.18; H82 6.62 1.31 17.68; H83 5.63 3.41 18.90; H84 7.31 3.19 19.34; H85 6.74 4.79 18.84; H86 7.16 5.24 16.74"}, {"state": "Hacnac", "formula": "C₅H₉NO", "bonded_neighbours_Å": {"H1": "N8 1.02"}, "bader_charges_e": {"H1": 0.51, "O2": -1.21, "N8": -1.28}}, {"state": "HCl", "formula": "HCl", "bonded_neighbours_Å": {"H1": "Cl2 1.28"}, "bader_charges_e": {"H1": 0.29, "Cl2": -0.29}}, {"state": "the surface without its Mg atom and 2 Cl", "formula": "Mg₂₃Cl₄₆", "bonded_neighbours_Å": {"Cl46": "Mg20 2.39, Mg17 2.39", "Cl63": "Mg23 2.30, Mg17 2.50", "Cl57": "Mg15 2.29, Mg20 2.50", "Mg17": "Cl46 2.39, Cl63 2.50, Cl49 2.51, Cl56 2.58, Cl44 2.59, Cl32 2.61", "Mg23": "Cl63 2.30, Cl62 2.34, Cl56 2.39, Cl54 2.40", "Mg15": "Cl57 2.29, Cl59 2.34, Cl47 2.39, Cl58 2.40", "Cl56": "Mg23 2.39, Mg14 2.50, Mg17 2.58", "Mg14": "Cl44 2.46, Cl31 2.47, Cl40 2.47, Cl56 2.50, Cl41 2.53, Cl54 2.54"}, "gap_eV": {"r²SCAN+rVV10": 5.61, "HSE06-D3(BJ)": 6.21}, "dipole_e_Å": 0.23, "positions_Å": "Mg14 6.40 6.47 11.41; Mg15 13.34 -0.01 13.90; Mg17 9.42 4.27 11.63; Mg23 6.79 4.21 13.86; Cl46 9.98 1.95 11.47; Cl56 6.86 4.01 11.48; Cl57 12.39 2.07 14.11; Cl63 9.07 4.16 14.10"}, {"state": "MgCl(acnac)", "formula": "MgC₅H₈NOCl", "bonded_neighbours_Å": {"Mg1": "O3 1.90, N9 2.00, Cl2 2.20"}, "bader_charges_e": {"Mg1": 1.73, "Cl2": -0.88, "O3": -1.35, "N9": -1.4}, "homo_lumo_gap_eV": {"r²SCAN+rVV10": 3.75, "HSE06-D3(BJ)": 4.53}, "positions_Å": "Mg1 11.14 10.51 7.23; Cl2 12.52 11.72 6.00; O3 11.22 8.82 8.10; C4 10.29 8.26 8.78; C5 10.64 6.92 9.35; C6 9.03 8.80 9.00; C7 8.55 10.04 8.54; C8 7.15 10.43 8.95; N9 9.26 10.88 7.80; H10 11.51 7.02 10.00; H11 9.82 6.47 9.91; H12 10.93 6.25 8.54; H13 8.34 8.21 9.59; H14 7.17 10.81 9.98; H15 6.75 11.20 8.31; H16 6.49 9.57 8.94; H17 8.72 11.71 7.58"}, {"state": "MgCl₂", "formula": "MgCl₂", "bonded_neighbours_Å": {"Mg1": "Cl3 2.17, Cl2 2.17"}, "bader_charges_e": {"Mg1": 1.7, "Cl3": -0.85}}]}, "run_times": ["r²SCAN+rVV10 relaxation in our DFT code, with the learned potential PET-MAD choosing the steps, 7 runs (69 to 86 atoms): 32 to 84 s each on 16 vCPUs (AMD EPYC, Intel Xeon).", "r²SCAN+rVV10 single point in our DFT code, with a search for lower electronic states, 7 runs (69 to 86 atoms): 41 to 135 s each on 16 vCPUs (AMD EPYC, Intel Xeon).", "search for low forms with the learned potential PET-MAD and D3(BJ), 5 runs (69 to 86 atoms): 631 to 1,214 s each on 16 vCPUs (AMD EPYC, Intel Xeon).", "search for low forms with the learned potential PET-MAD and D3(BJ) (72 atoms): 711 s on 32 vCPUs (AMD EPYC).", "rev-vdW-DF2 single point in our DFT code, with a search for lower electronic states, 4 runs (69 to 86 atoms): 30 to 62 s each on 16 vCPUs (AMD EPYC).", "RPBE single point in our DFT code, with a search for lower electronic states, 4 runs (69 to 86 atoms): 20 to 42 s each on 16 vCPUs (AMD EPYC).", "HSE06-D3(BJ) single point in our DFT code, with a search for lower electronic states, 3 runs (69 to 72 atoms): 12 to 16 s each on one H200.", "ωB97M-V single point in our DFT code, with a search for lower electronic states, 3 runs (69 to 72 atoms): 26 to 29 s each on one H200.", "HSE06-D3(BJ) single point in our DFT code, with a search for lower electronic states (86 atoms): 20 s on one H100.", "ωB97M-V single point in our DFT code, with a search for lower electronic states (86 atoms): 35 s on one H100.", "search for a molecule's low forms with the learned potential OrbMol-v2, 4 runs (2 to 17 atoms): 8 to 68 s each on 8 vCPUs (AMD EPYC, Intel Xeon).", "r²SCAN+rVV10 relaxation of a molecule in our DFT code, with the learned potential OrbMol-v2 choosing the steps, 4 runs (2 to 17 atoms): 13 to 71 s each on 16 vCPUs (AMD EPYC, Intel Xeon).", "r²SCAN+rVV10 single point of a molecule in our DFT code, with a search for lower electronic states, 3 runs (2 to 16 atoms): 36 to 53 s each on 8 vCPUs (AMD EPYC).", "rev-vdW-DF2 single point of a molecule in our DFT code, with a search for lower electronic states, 4 runs (2 to 17 atoms): 21 to 70 s each on 8 vCPUs (AMD EPYC).", "RPBE single point of a molecule in our DFT code, with a search for lower electronic states, 4 runs (2 to 17 atoms): 9 to 44 s each on 8 vCPUs (AMD EPYC).", "HSE06-D3(BJ) single point of a molecule in our DFT code, with a search for lower electronic states (16 atoms): 19 s on one H200.", "ωB97M-V single point of a molecule in our DFT code, with a search for lower electronic states (16 atoms): 20 s on one H200.", "HSE06-D3(BJ) single point of a molecule in our DFT code, with a search for lower electronic states, 2 runs (2 to 3 atoms): 17 to 25 s each on 8 vCPUs (AMD EPYC).", "ωB97M-V single point of a molecule in our DFT code, with a search for lower electronic states, 2 runs (2 to 3 atoms): 52 to 60 s each on 8 vCPUs (AMD EPYC).", "a run of our DFT code that needed more memory (17 atoms): 59 s on 8 vCPUs (AMD EPYC).", "r²SCAN+rVV10 single point of a molecule in our DFT code, with a search for lower electronic states (17 atoms): 34 s on 16 vCPUs (AMD EPYC).", "HSE06-D3(BJ) single point of a molecule in our DFT code, with a search for lower electronic states (17 atoms): 12 s on one H100.", "ωB97M-V single point of a molecule in our DFT code, with a search for lower electronic states (17 atoms): 19 s on one H100.", "r²SCAN+rVV10 single point of the bulk crystal in our DFT code, with a search for lower electronic states (3 atoms): 4 s on 16 vCPUs (AMD EPYC).", "rev-vdW-DF2 single point of the bulk crystal in our DFT code, with a search for lower electronic states (3 atoms): 4 s on 16 vCPUs (AMD EPYC).", "RPBE single point of the bulk crystal in our DFT code, with a search for lower electronic states (3 atoms): 4 s on 16 vCPUs (AMD EPYC).", "HSE06-D3(BJ) single point of the bulk crystal in our DFT code, with a search for lower electronic states (3 atoms): 69 s on 16 vCPUs (AMD EPYC).", "ωB97M-V single point of the bulk crystal in our DFT code, with a search for lower electronic states (3 atoms): 16 s on one H200."]}